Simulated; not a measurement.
{"reaction": "GaMe → Ga + Me", "what": "Loss of Me from methylgallium as a radical, in the gas", "ligands": {"Me": "methyl"}, "about": "Each species is calculated as one uncharged molecule in vacuum, in its lowest form found, whatever its form in a real solid, liquid or vapour. Molecules are chosen to fill series, and some have never been made.", "series": ["Loss of Me from MMe as a radical, in the gas", "Loss of X from GaX as a radical, in the gas", "Loss of Me from GaMeₙ as a radical, in the gas"], "method": {"program": "Our DFT code, in Gaussian basis sets, with all electrons and scalar relativity (X2C).", "structures": "Shapes, conformers and spins were searched with the learned potential OrbMol-v2. The lowest few of each spin were then relaxed in PBE0-D3(BJ), which also gave the harmonic vibrations. That used x2c-TZVPPall on C and H, and the energies' basis on other atoms.", "energies": "Single points on those structures, each with a search for lower electronic states, in x2c-TZVPPall (quadruple zeta from K on) with added diffuse functions, and with no counterpoise correction. Open shells are unrestricted, and so is a singlet where that lowers it. Each species has the spin that is lowest in ωB97M-V, which is the main method. ωB97M(2) is a double hybrid.", "CCSD(T)": "On restricted Hartree–Fock orbitals, in x2c-TZVPPall, plus MP2's change on going to x2c-QZVPPall with added diffuse functions. Hf to Hg instead have cc-pwCVTZ-PP and cc-pwCVQZ-PP, with core potentials. The valence is correlated, with any shells just under it, and the rest is frozen. It isn't extrapolated to a complete basis.", "ωB97M-V in PySCF": "A repeat in a second code, PySCF, on the same structures, in def2-TZVPPD, which has core potentials beyond Kr and otherwise no relativity.", "thermal_terms": "An ideal gas at 1 bar, of rigid rotors with PBE0-D3(BJ)'s unscaled harmonic vibrations. The entropy of modes under about 100 cm⁻¹ is damped by Grimme's formula. Only one conformer counts, so entropies and free energies of floppy molecules are rough. All the methods share these terms, and the spin–orbit shift.", "charges_and_bond_orders": "Intrinsic charges and spin populations come from our DFT code's own form of intrinsic atomic orbitals, and bond orders are Wiberg–Mayer indices in similar orbitals.", "spin_orbit_coupling": "Only degenerate radicals' first-order lowering is counted, from their PBE0 orbitals, or for a free atom from our DFT code's built-in PBE atom."}, "check_against_measurements": "This reaction counts as unchecked, as the check had too few cases like it. On 36 measured main-group bond enthalpies (nearly all to H, halogens or alkyls, and none of them to Ga or In), ωB97M-V is off by a mean of 10 kJ/mol (3.1%), and passes the marks that were set beforehand.", "check_of_the_search": "Of 139 random reactions that were searched again, with 2.5 times the effort and other random starts, 0 of 263 species and 2 of 32 saddles came out over 4 kJ/mol lower. The largest fall in a barrier was 41 kJ/mol (13%). The reaction enthalpies moved by a mean of 0.1 kJ/mol (0.04%). That leaves out 1 whose repeat hadn't ended.", "products_less_reactants": {"enthalpy_at_298_K_kJ_per_mol": {"ωB97M-V": 262.1, "PBE0-D3(BJ)": 255.9, "r²SCAN-D4": 245.3, "ωB97M(2)": 264.8, "CCSD(T)": 259.7, "ωB97M-V in PySCF": 266.8}, "agreement": "The 6 values agree on its sign. They span 22 kJ/mol, or 8% of ωB97M-V's.", "its_parts_kJ_per_mol": {"ωB97M-V electronic energy": 273.7, "spin–orbit shift": -7.1, "PBE0-D3(BJ) zero-point energy": -9.5, "heating to 298 K": 5.1}, "PBE0-D3(BJ)_entropy_at_298_K_J_per_mol_K": 112, "ωB97M-V_Gibbs_energy_at_1_bar_kJ_per_mol": {"298 K": 229, "500 K": 205, "700 K": 182}, "D3(BJ)_dispersion's_part_of_PBE0's_value_kJ_per_mol": 4.2}, "the_broken_bond_in_PBE0-D3(BJ)": {"ligand": "Me", "distances_Å": {"Ga–C": 2.027}, "bond_order": 0.92, "relaxed_force_constant_N_per_m": 171, "ligand's_intrinsic_charge_e": -0.37, "ligand's_Bader_charge_e": -0.52, "electronic_energy_to_part_the_unrelaxed_fragments_kJ_per_mol": 304, "their_relaxation_afterwards_kJ_per_mol": {"the rest": 0, "the ligand": -37}}, "ceilings_on_the_rate": {"method": "A rough ceiling, as no path was searched: the equilibrium constant, times the rate at which the two products would rejoin if every collision of hard spheres 5 Å across did so, and at most kT/h. A barrier to rejoining, a change of spin or the need to line up makes the real rate lower, perhaps by powers of ten. It's the forward rate alone, in the high-pressure limit, so a small molecule at a reactor's pressure can be far slower, and a surface far faster. The rates aren't checked against measurements, and an error of 10 kJ/mol changes one 8-fold at 300 °C. The methods share their entropies, whose error can be tenfold too, and isn't in the spread.", "200 °C": {"log10_of_the_rate_per_s": {"ωB97M-V": -13.0, "PBE0-D3(BJ)": -12.3, "r²SCAN-D4": -11.1, "ωB97M(2)": -13.3, "CCSD(T)": -12.7}, "spread_across_methods_in_powers_of_ten": 2.2, "in_ωB97M-V": {"set_by": "the products' parting", "ΔH_kJ_per_mol": 264, "log10_of_the_prefactor_of_exp(−ΔH/RT)_per_s": 16.2}}, "300 °C": {"log10_of_the_rate_per_s": {"ωB97M-V": -7.9, "PBE0-D3(BJ)": -7.4, "r²SCAN-D4": -6.4, "ωB97M(2)": -8.2, "CCSD(T)": -7.7}, "spread_across_methods_in_powers_of_ten": 1.8, "in_ωB97M-V": {"set_by": "the products' parting", "ΔH_kJ_per_mol": 265, "log10_of_the_prefactor_of_exp(−ΔH/RT)_per_s": 16.2}}, "400 °C": {"log10_of_the_rate_per_s": {"ωB97M-V": -4.4, "PBE0-D3(BJ)": -3.9, "r²SCAN-D4": -3.1, "ωB97M(2)": -4.6, "CCSD(T)": -4.2}, "spread_across_methods_in_powers_of_ten": 1.5, "in_ωB97M-V": {"set_by": "the products' parting", "ΔH_kJ_per_mol": 266, "log10_of_the_prefactor_of_exp(−ΔH/RT)_per_s": 16.2}}}, "species": [{"species": "GaMe", "name": "methylgallium", "formula": "CH3Ga", "spin": "singlet", "spins_tried": ["singlet", "triplet"], "starts_relaxed": {"by the learned potential": 22, "by DFT, until clearly higher": 6}, "in_PBE0-D3(BJ)": {"bonds_to_the_centre": [{"ligand": "Me", "count": 1, "distances_Å": {"Ga–C": 2.027}, "bond_order": 0.92, "relaxed_force_constant_N_per_m": 171, "ligand's_intrinsic_charge_e": -0.37}], "centre's_charge_e": {"intrinsic": 0.37, "Bader": 0.52}, "dipole_moment_D": 0.37, "highest_filled_level_eV": -5.67, "orbital_gap_eV": 4.37, "zero_point_energy_kJ_per_mol": 87.7, "entropy_at_298_K_J_per_mol_K": 251, "strongest_harmonic_infrared_bands_[cm⁻¹,km/mol]": [[486, 90], [1169, 25], [1422, 24], [3005, 12], [3096, 38]], "atoms_Å": "Ga 0.000 0.000 0.000; C 1.151 -0.865 -1.428; H 0.825 -0.569 -2.431; H 2.202 -0.574 -1.320; H 1.099 -1.958 -1.369"}}, {"species": "Ga", "name": "gallium atom", "formula": "Ga", "spin": "doublet", "⟨S²⟩_in_ωB97M-V": 0.753, "spins_tried": ["doublet", "quartet"], "in_PBE0-D3(BJ)": {"centre's_intrinsic_spin_population": 1.0, "dipole_moment_D": 0.0, "highest_filled_level_eV": -3.76, "orbital_gap_eV": 1.87, "zero_point_energy_kJ_per_mol": 0.0, "entropy_at_298_K_J_per_mol_K": 169, "atoms_Å": "Ga 0.000 0.000 0.000"}}, {"species": "Me", "name": "methyl radical", "formula": "CH3", "smiles": "[CH3]", "spin": "doublet", "⟨S²⟩_in_ωB97M-V": 0.753}], "run_times": ["search over shapes, conformers and spins, with the learned potential OrbMol-v2, 2 runs (4 to 5 atoms): 14 to 19 s each on 4 vCPUs (AMD EPYC).", "PBE0-D3(BJ) relaxations and vibrations, in our DFT code, 3 runs (1 to 5 atoms): 8 to 108 s each on 4 vCPUs (AMD EPYC, Intel Xeon).", "single points in four functionals, with PBE0's charges and bond orders, in our DFT code, 3 runs (1 to 5 atoms): 12 to 32 s each on 4 vCPUs (AMD EPYC).", "CCSD(T) in a triple-zeta basis, and MP2 in a quadruple-zeta one, in our DFT code, 3 runs (1 to 5 atoms): 4 to 10 s each on 4 vCPUs (AMD EPYC).", "PBE0-D3(BJ) single points of the two unrelaxed fragments, in our DFT code (1 atoms): 7 s on 4 vCPUs (AMD EPYC)."]}